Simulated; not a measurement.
{"material": "AlN with Ca on 16.7% of the cation sites and Si on 16.7% of the cation sites, as a (0001) film at -3% biaxial strain", "series": ["AlN with 8 X on cation sites and 8 Si on cation sites, in a cell of 48 formula units, as a film at -3% strain: the element X changes", "AlN with 8 Ca on cation sites and 8 X on cation sites, in a cell of 48 formula units, as a film at -3% strain: the element X changes", "AlN with n Ca on cation sites and n Si on cation sites, in a cell of 48 formula units, as a film at -3% strain: the number n changes", "AlN with 8 Ca on cation sites and 8 Si on cation sites, in a cell of 48 formula units, as a film: the strain changes"], "method": "Plane-wave PAW DFT in our DFT code, with static nuclei, in a neutral periodic cell of 48 formula units, Al32Ca8Si8N48. Structures were searched with the learned potential PET-MAD, which also proposed the steps, and relaxed on r²SCAN+rVV10's forces at the k-point (¼, ¼, ¼). Values in r²SCAN, PBEsol and LDA are each relaxed again in that functional, on its own lattice, and HSE06's are single points on the r²SCAN+rVV10 structures. Energies, gaps and charges are taken on four k-points that include Γ, after a search for lower electronic states, which also tries spin in the main method, and in the others if the gap is narrow. A gap is between the last filled and the first empty level there, a defect's included. The smooth cutoff is centred at 570 eV, or 510 eV in HSE06. The film is a bulk cell with no surfaces, whose plane is held at this strain from the same composition's stress-free wurtzite phase (positive is tensile). Its height is free. The cations are in one fixed quasi-random arrangement. Coordinations are Hoppe's effective ones, with their weighted bond lengths. The dopants' and vacancies' sites aren't searched again in the reversed state, so it can differ in energy. Uniform reversal is a climbing elastic band on which the columns of atoms along c are held in step. The atoms are otherwise free. A barrier is its top over the starting state. That top wasn't tested for a second unstable direction, so a lower way may lie beside it. The polarisation is half the charge that a reversal moves along c, by Berry phases. Those phases, and the images' and the reversed state's energies, are at (¼, ¼, ¼). The steepest slope is the field along c at which the band's own path would run downhill throughout. Nothing is relaxed in a field, so it only estimates the intrinsic coercive field. Real films switch by nuclei and moving walls, at lower fields. The free path holds no atoms, and its barrier depends on the cell's size. It was searched with PET-MAD, on which its way between the saddles rests. The other methods have only the saddle that is highest in the main one.", "known_errors": ["The checks against measurements give mean differences, for r²SCAN+rVV10 unless another method is named. Our marks were set beforehand. A value's is in brackets, and changes between compositions or stresses have to be within 50% of their size, with 80% going the right way.", "The polarisation, against the remanent one of AlScN, AlBN, AlYN, AlGdN, GaScN and ZnMgO films: 7% off on 15 values (mark 10%); the changes are 37% off; 6 of 6 go the right way. This met our marks.", "The steepest slope of a uniform reversal's energy against its polarisation, in stress-free cells, against alloy films' coercive fields: 4.0 times as large on 9 values (mark 50%). This missed our marks. In clamped AlScN it's 6 times. Films switch by nuclei and moving walls.", "That slope's relative changes, against those of coercive fields: the changes are 39% off; 12 of 14 go the right way. This met our marks.", "Barriers have no measured values. Other dopants weren't checked, nor the effects of vacancies.", "VASP's r²SCAN+rVV10 differs by 1% on 6 barriers (of 228 meV per formula unit on average).", "In undoped crystals, on 24 barriers (of 409 meV per formula unit on average), the differences from the RPA are 3% for r²SCAN+rVV10, 4% for r²SCAN, 8% for PBEsol, 4% for LDA and 2% for HSE06.", "The free path is searched twice, the second time harder, and the lower sound one is kept. ", "Our DFT code warns that the Berry phases' mesh is coarse, but 2×2×4 k-points changed 7 polarisations by 0.2% at most.", "Another quasi-random arrangement of the dopants changed 12 uniform barriers by 4% on average, and 19 meV per formula unit at most."], "doubts": ["Some of these results are doubtful; see the notes after them."], "starting_state": {"r²SCAN+rVV10": {"a_A": 3.085, "c_A": 5.179, "c_over_a": 1.679, "mean_u": 0.3745, "least_and_most_buckling_of_a_column_A": [0.27, 0.82], "volume_per_cation_site_A3": 21.34, "by_element": {"Al": {"coordination": 3.8, "bond_A": 1.869, "bader_charge_e": 2.5}, "Ca": {"coordination": 4.0, "bond_A": 2.227, "bader_charge_e": 1.41}, "Si": {"coordination": 3.8, "bond_A": 1.754, "bader_charge_e": 3.15}, "N": {"coordination": 3.3, "bond_A": 1.846, "bader_charge_e": -2.42}}, "mean_stress_in_the_plane_GPa": -12.4}, "gap_eV": {"r²SCAN+rVV10": 3.1, "HSE06": 3.86}}, "uniform_reversal": {"by the layered hexagonal structure": {"motion": "Each buckled layer flattens, and buckles the other way.", "barrier_meV_per_formula_unit": {"r²SCAN+rVV10": 610.0, "PBEsol": 574.9, "LDA": 593.9, "HSE06": 606.5}, "polarisation_uC_per_cm2": {"r²SCAN+rVV10": 141.6, "r²SCAN": 140.8, "PBEsol": 141.1, "LDA": 143.6}, "reversed_state's_energy_meV_per_formula_unit": {"r²SCAN+rVV10": -11.2, "r²SCAN": -10.8, "PBEsol": -10.1, "LDA": -11.1}, "no_field": "In r²SCAN+rVV10, r²SCAN, PBEsol and LDA the band takes another way, or is too irregular for one.", "r²SCAN+rVV10": {"anions'_mean_travel_against_the_cations_A": 1.294, "effective_charge_of_an_anion_over_that_travel_e": -2.91, "images": {"charge_switched_uC_per_cm2": [0.0, -0.2, 1.8, 12.3, 32.3, 57.6, 86.4, 114.5, 123.9, 131.3, 133.9, 132.4, 134.3, 138.5, 145.0, 139.7, 137.8, 136.6, 142.4, 170.4, 190.8, 218.0, 245.2, 268.1, 280.5, 282.9, 283.1], "energy_meV_per_formula_unit": [0.0, 16.1, 73.7, 189.0, 348.1, 486.6, 561.4, 574.6, 574.3, 575.4, 573.4, 581.0, 568.5, 520.5, 511.9, 558.2, 576.4, 592.9, 600.3, 609.9, 596.4, 524.4, 376.0, 193.2, 65.2, 6.9, -11.2], "largest_force_left_eV_per_A": 0.09}}, "top": {"r²SCAN+rVV10": {"a_A": 3.085, "c_A": 5.389, "c_over_a": 1.747, "mean_u": 0.5291, "least_and_most_buckling_of_a_column_A": [-0.22, 0.03], "volume_per_cation_site_A3": 22.21, "by_element": {"Al": {"coordination": 3.4, "bond_A": 1.823, "bader_charge_e": 2.48}, "Ca": {"coordination": 4.2, "bond_A": 2.245, "bader_charge_e": 1.42}, "Si": {"coordination": 3.4, "bond_A": 1.708, "bader_charge_e": 3.09}, "N": {"coordination": 2.9, "bond_A": 1.8, "bader_charge_e": -2.41}}, "mean_stress_in_the_plane_GPa": -19.8}, "gap_eV": {"r²SCAN+rVV10": 1.82, "HSE06": 2.5}}}}, "lowest_free_path_found": {"search": "PET-MAD relaxed 10 paths, towards 1 reversed state. The one that was kept, by its r²SCAN+rVV10 top, began as the route by the layered hexagonal structure, taken by single columns. It has 16 high summits in PET-MAD, of which r²SCAN+rVV10 refined 1.", "barrier_meV_per_formula_unit": {"r²SCAN+rVV10": 70.8, "r²SCAN": 68.3, "PBEsol": 68.0, "LDA": 69.5, "HSE06": 67.8}, "r²SCAN+rVV10": {"barrier_eV_per_cell": 3.4, "barrier_over_the_lowest_uniform_one": 0.12, "columns_at_the_top": {"under a fifth of the way": 13, "on their way": 1, "over four fifths of the way": 10}}, "top": {"r²SCAN+rVV10": {"a_A": 3.085, "c_A": 5.262, "c_over_a": 1.706, "mean_u": 0.4844, "least_and_most_buckling_of_a_column_A": [-0.88, 0.84], "volume_per_cation_site_A3": 21.69, "by_element": {"Al": {"coordination": 3.8, "bond_A": 1.87, "bader_charge_e": 2.5}, "Ca": {"coordination": 4.2, "bond_A": 2.251, "bader_charge_e": 1.42}, "Si": {"coordination": 3.7, "bond_A": 1.749, "bader_charge_e": 3.13}, "N": {"coordination": 3.3, "bond_A": 1.847, "bader_charge_e": -2.42}}, "mean_stress_in_the_plane_GPa": -11.3}, "gap_eV": {"r²SCAN+rVV10": 2.99, "HSE06": 3.8}}}, "changes": {"from": "AlN with Ca on 16.7% of the cation sites and Si on 16.7% of the cation sites, as a (0001) film at 0% biaxial strain", "the barrier to uniform reversal by the layered hexagonal structure, in meV per formula unit": {"r²SCAN+rVV10": 125.5, "PBEsol": 136.6, "LDA": 148.5, "HSE06": 122.6, "methods_agree_on_the_sign": "yes among these, but there is no value in r²SCAN"}, "the barrier on the lowest free path found, in meV per formula unit": {"r²SCAN+rVV10": 5.9, "r²SCAN": 5.3, "PBEsol": 4.4, "LDA": 4.5, "HSE06": 3.4, "methods_agree_on_the_sign": "yes"}, "the polarisation that reverses by the layered hexagonal structure, in μC/cm²": {"r²SCAN+rVV10": 14.1, "r²SCAN": 13.7, "PBEsol": 14.5, "LDA": 15.0, "methods_agree_on_the_sign": "yes"}}, "r²SCAN+rVV10_structure_at_the_top_by_the_layered_hexagonal_structure": {"cell_A": [[9.255, 0.0, 0.0], [0.0, 10.687, 0.0], [0.0, 0.0, 10.778]], "fractional_positions": {"Al": "0.0020 0.9987 0.0061; 0.1838 0.2390 0.9679; 0.0043 0.1728 0.1836; 0.9951 0.9941 0.4012; 0.1769 0.2591 0.4443; 0.9956 0.1648 0.7235; 0.1412 0.4023 0.7104; 0.9982 0.6705 0.1922; 0.1837 0.9127 0.1852; 0.0092 0.5125 0.4489; 0.9785 0.6605 0.7666; 0.1267 0.9084 0.7072; 0.3595 0.1667 0.1888; 0.5279 0.4494 0.1832; 0.5037 0.2728 0.5048; 0.3046 0.4952 0.8885; 0.4892 0.6818 0.9784; 0.5102 0.9200 0.2713; 0.4982 0.7436 0.4564; 0.5106 0.9104 0.6536; 0.8518 0.2585 0.9386; 0.6694 0.1909 0.2388; 0.6829 0.0091 0.4404; 0.8553 0.2395 0.4696; 0.6774 0.1590 0.6699; 0.8512 0.4191 0.6527; 0.6584 0.4332 0.9623; 0.8217 0.9210 0.1688; 0.6704 0.5083 0.4713; 0.8447 0.7719 0.4897; 0.6862 0.6801 0.6973; 0.8132 0.9294 0.7801", "Ca": "0.1909 0.4257 0.2076; 0.3595 0.9371 0.9115; 0.3098 0.0056 0.4608; 0.3212 0.1455 0.7076; 0.5187 0.4468 0.7118; 0.3098 0.7018 0.7087; 0.6120 0.0348 0.0100; 0.7693 0.7319 0.9876", "Si": "0.0073 0.4925 0.9832; 0.1515 0.7455 0.9649; 0.1582 0.7463 0.4768; 0.4994 0.2544 0.8824; 0.3527 0.6709 0.2111; 0.3217 0.5022 0.5263; 0.8390 0.4226 0.2776; 0.6787 0.6673 0.2753", "N": "0.9984 0.9980 0.2091; 0.1848 0.2281 0.1693; 0.0238 0.1590 0.4428; 0.1746 0.4267 0.4657; 0.9781 0.0043 0.7280; 0.1408 0.2533 0.7759; 0.9996 0.1671 0.9940; 0.1604 0.4160 0.9716; 0.9811 0.5158 0.2601; 0.1886 0.7330 0.1822; 0.0026 0.6733 0.4903; 0.1393 0.8809 0.4119; 0.9995 0.5077 0.7069; 0.1181 0.7688 0.7975; 0.0054 0.6483 0.9996; 0.1557 0.8971 0.0136; 0.3528 0.9987 0.2162; 0.5095 0.2759 0.2097; 0.3405 0.1987 0.4870; 0.4899 0.4437 0.5019; 0.3112 0.9378 0.6690; 0.5235 0.2466 0.7186; 0.3667 0.1570 0.9376; 0.4680 0.4100 0.9172; 0.3783 0.5277 0.2505; 0.5046 0.7454 0.2768; 0.3144 0.6661 0.4944; 0.5230 0.9140 0.4601; 0.2960 0.4961 0.6988; 0.5237 0.7508 0.6954; 0.3042 0.6545 0.9496; 0.5422 0.8362 0.9993; 0.6752 0.0176 0.2449; 0.8452 0.2669 0.2493; 0.6705 0.1766 0.4855; 0.8487 0.4128 0.4708; 0.6479 0.0040 0.7282; 0.8405 0.2538 0.6882; 0.6630 0.2436 0.9577; 0.8537 0.4208 0.9906; 0.6803 0.5013 0.2929; 0.8210 0.7509 0.2141; 0.6862 0.6798 0.4466; 0.8443 0.9351 0.4870; 0.7143 0.5251 0.6721; 0.8292 0.7628 0.7583; 0.6093 0.5697 0.0609; 0.8259 0.9367 0.9962"}}, "notes_on_the_results": {"doubts": ["In r²SCAN the band by the layered hexagonal structure doubles back, so its top (599.5 meV per formula unit) isn't counted as this route's barrier."]}, "run_times": ["one route's r²SCAN+rVV10 relaxations and elastic bands in our DFT code, with starts and steps from PET-MAD (96 atoms): 4,785 s on 8 vCPUs (AMD EPYC 9755).", "a search for paths with PET-MAD, and its r²SCAN+rVV10 saddles in our DFT code, 2 runs (96 atoms): 2,461 to 5,964 s each on 16 vCPUs (Intel Xeon 6975P-C).", "r²SCAN+rVV10 single points in our DFT code, with a search for lower electronic states and Bader charges (96 atoms): 314 s on 8 vCPUs (AMD EPYC 9755).", "the phases, bands and saddle relaxed again in r²SCAN, in our DFT code, with steps from PET-MAD (96 atoms): 3,744 s on 8 vCPUs (AMD EPYC 9755).", "r²SCAN single points in our DFT code, with a search for lower electronic states (96 atoms): 62 s on 8 vCPUs (AMD EPYC 9755).", "the phases, bands and saddle relaxed again in PBEsol, in our DFT code, with steps from PET-MAD (96 atoms): 2,023 s on 8 vCPUs (AMD EPYC 9755).", "PBEsol single points in our DFT code, with a search for lower electronic states (96 atoms): 43 s on 8 vCPUs (AMD EPYC 9755).", "the phases, bands and saddle relaxed again in LDA, in our DFT code, with steps from PET-MAD (96 atoms): 3,048 s on 8 vCPUs (AMD EPYC 9755).", "LDA single points in our DFT code, with a search for lower electronic states (96 atoms): 33 s on 8 vCPUs (AMD EPYC 9755).", "HSE06 single points in our DFT code, with a search for lower electronic states (96 atoms): 20 s on one H100.", "r²SCAN+rVV10 single points in our DFT code, with a search for lower electronic states and Berry phases (96 atoms): 307 s on 8 vCPUs (AMD EPYC 9755).", "r²SCAN single points in our DFT code, with a search for lower electronic states and Berry phases (96 atoms): 275 s on 8 vCPUs (AMD EPYC 9755).", "PBEsol single points in our DFT code, with a search for lower electronic states and Berry phases (96 atoms): 213 s on 8 vCPUs (AMD EPYC 9755).", "LDA single points in our DFT code, with a search for lower electronic states and Berry phases (96 atoms): 172 s on 8 vCPUs (AMD EPYC 9755)."]}